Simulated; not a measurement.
{"property": "core-level binding energies and their shifts (XPS)", "surface": "bare Cu(100)", "species": "HfCl4 (hafnium tetrachloride), adsorbed whole. Its Hf is bonded to 5 Cu of the surface; 4 of its Cl are each bonded to 1 Cu of the surface.", "structure_from": "r²SCAN+rVV10 in our DFT code relaxed it, after a search with a learned potential. It's the lowest structure found in which the adsorbate stays whole, and its reactions, which may lead lower, weren't searched for. In that functional it lies at -1.71 eV from the clean slab and the free adsorbate.", "series": ["Core levels after adsorption of the compounds MCl4 on bare Cu(100), changing the central atom M", "Core levels after adsorption of HfCl4 on bare Cu, changing the face"], "slab": "The slab was cut from the bulk crystal, with 4 atomic layers. The lowest 2 are held at the bulk's places. Here its cell has 64 Cu, Hf and 4 Cl in all, on 1.01 nm², which makes 0.99 of the added species per nm².", "definition": "A binding energy is the energy that takes one electron out of that atom's core shell, with the other electrons relaxed and the nuclei held, as in the main line of an X-ray photoelectron spectrum (XPS). It counts from the Fermi level. For a shift from a gas, the clean face's work function is added. A shift is this line less the other, so that a positive one is a higher binding energy. Its initial-state part is the change in the depth of the shell's Kohn–Sham level without a hole, and its final-state part is the rest, which is negative where the hole is better screened. Satellites, multiplets and vibrations are left out.", "method": "Plane-wave PAW DFT in VASP 6.6.1, in r²SCAN, RPBE and PBEsol, all on that one structure, with a cutoff of 450 eV, real-space projectors, Gaussian smearing of 0.15 eV, a shifted 4×4 mesh, and the Coulomb kernel cut off across the vacuum. The PAW files are Cu, Hf_sv_GW and Cl_GW. Each energy is the difference of two self-consistent total energies, with and without the hole (ΔSCF). The hole is spherical and has no spin, and the rest of the core is frozen. The runs have no spin. The electron goes to the Fermi level. Our own classical correction, for a charge and its mirror image with the calculated dipole, takes out the repulsion of the hole's periodic images. Charges are Bader's, from critic2, and count the hole's own. They're only a rough guide to a shift, since a hole makes its atom's basin swell, and the border between two atoms of one element moves easily. So a species' gain of Bader electrons overstates what the hole draws from the slab, most of all where its atom is bonded to the surface. A bond here is a distance within about 0.4 Å of the sum of two covalent radii.", "scale": "The calculation gives only differences, so each functional is made to match one measured line of each element, which no shift depends on: Hf 4f7/2 at 14.2 eV from the Fermi level in hafnium (as given by the X-Ray Data Booklet); Cl 2p3/2 at 207.39 eV in HCl gas (as given by Beach, 1985); Cu 2p3/2 at 932.7 eV from the Fermi level in copper (as given by the X-Ray Data Booklet).", "known_errors": "Our lab check was on faces of metals, clean and with atoms or small molecules. r²SCAN missed 19 measured shifts of the substrate's own top atoms by 0.07 eV on average, or 20% of their mean size (RPBE by 0.06 eV and PBEsol by 0.06 eV), and by 0.1 at most, and had the right sign in 15 of the 15 of 0.2 eV or more. It missed 34 binding energies by 0.20 eV on average, or 0.05% (RPBE by 0.26 eV and PBEsol by 0.27 eV), and by 0.7 at most. In a change of those from one species or surface to another it missed by 0.29 eV, or 23% of the changes' mean size. That met our own marks. It had no case like this one, with such a species on this sort of substrate, so these values' errors may be larger. A transition metal's own line in a compound is less sure: r²SCAN missed 6 measured shifts of Ti, Cr, Fe and Co between gases by 0.45 eV on average, or 18% (HSE06 by 0.30 eV). The scale of Hf is set in a metallic crystal, and carries over to other materials less well. On such scales r²SCAN's binding energies of gases were off from measurements by -0.1 to +0.1 eV for Sn, -1.2 to -0.3 eV for Ti, -1.1 to -0.3 eV for Cr, +0.3 to +0.4 eV for Fe and +0.2 to +0.9 eV for Co (at most 0.3%), and no other element was tested. A distance between such a line and another element's has that error too, and shifts between like compounds should be surer. On the molecules by which we chose the PAW files, r²SCAN's shifts differed on average from those of all-electron PySCF, whose whole core relaxes, by 0.04 eV for Hf (2%; 3 molecules; 0.25 eV in the final-state part alone), 0.09 eV for Cl (3%; 7 molecules; 0.03 eV in the final-state part alone) and 0.09 eV for Cu (16%; 3 molecules; 0.10 eV in the final-state part alone). In tests on Al, Cu or Ru, a line moved by 0.02 eV on average and 0.07 at most with the holes twice as far apart, at the same coverage (6 holes, in PBEsol); by 0.01 eV on average and 0.02 at most with a finer k-mesh (6 holes, in PBEsol); by 0.04 eV on average and 0.14 at most with a cutoff of 600 eV and exact projectors (6 holes, in r²SCAN). At the top of a tall species the holes' distance moved one by 0.11 eV. No thicker slab of a metal was tested. No shift of a surface species from a free molecule was checked against measurements, and such a one also has the error of the face's vacuum level. The lines are for this coverage, and include the field of the species in the other cells. In three PBEsol tests outside metals, a quarter of the coverage moved a line by 0.14 to 0.37 eV, or 14 to 27% of the species' change to the vacuum level. A line also depends on its structure: bonds 0.02 Å shorter moved one molecule's Hf 4f by 0.22 eV.", "substrate": {"about": "Its own lines are of a hole in a supercell of 64 atoms of the bulk crystal, at the slab's calculated lattice. The scales' crystals have lattices of their own, so even a pure metal's line can differ a little from the one that sets its scale.", "binding_energy_eV": {"Cu 2p3/2": {"r²SCAN": 932.8, "RPBE": 932.81, "PBEsol": 932.81}}, "clean_face's_work_function_eV": {"r²SCAN": 4.59, "RPBE": 4.37, "PBEsol": 4.68}, "work_function_with_the_species_in_r²SCAN_eV": 4.81}, "lines": [{"line": "Hf 4f7/2", "atom": "Hf1", "which_is": "Hf in HfCl4, bonded to 4 Cl, and to 5 Cu of the surface", "atoms_like_it_with_itself": 1, "bond_lengths_ang": {"Cl": [2.45, 2.45, 2.45, 2.45], "surface Cu": [2.42, 3.21, 3.21, 3.21, 3.21]}, "height_over_the_clean_face's_outermost_heavy_atom_ang": 2.1, "binding_energy_eV": {"r²SCAN": 15.95, "RPBE": 15.81, "PBEsol": 15.73}, "shifts": [{"from": "free HfCl4's Hf bonded to 4 Cl", "eV": {"r²SCAN": -3.73, "RPBE": -3.73, "PBEsol": -3.48}, "initial-state_part_in_r²SCAN_eV": -0.56, "final-state_part_in_r²SCAN_eV": -3.17}], "in_r²SCAN": {"bader_charge_without_and_with_the_hole_e": [2.08, 1.74], "species'_gain_of_bader_electrons_with_the_hole": 1.15, "correction_for_the_hole's_images_already_included_eV": 0.0}}, {"line": "Cl 2p3/2", "atom": "Cl2", "which_is": "Cl in HfCl4, bonded to Hf, and to Cu of the surface", "atoms_like_it_with_itself": 4, "bond_lengths_ang": {"Hf": [2.45], "surface Cu": [2.42]}, "height_over_the_clean_face's_outermost_heavy_atom_ang": 2.5, "binding_energy_eV": {"r²SCAN": 198.74, "RPBE": 198.75, "PBEsol": 198.73}, "shifts": [{"from": "free HfCl4's Cl bonded to Hf", "eV": {"r²SCAN": -2.8, "RPBE": -2.9, "PBEsol": -2.72}, "initial-state_part_in_r²SCAN_eV": -0.34, "final-state_part_in_r²SCAN_eV": -2.46}], "in_r²SCAN": {"bader_charge_without_and_with_the_hole_e": [-0.64, -0.03], "species'_gain_of_bader_electrons_with_the_hole": 0.6, "correction_for_the_hole's_images_already_included_eV": -0.02}}, {"line": "Cu 2p3/2", "atom": "Cu3", "which_is": "surface Cu bonded to 8 Cu, and to Cl and Hf of the species", "atoms_like_it_with_itself": 4, "bond_lengths_ang": {"Cu": "2.51 to 2.57", "species Cl": [2.42], "species Hf": [3.21]}, "height_over_the_clean_face's_outermost_heavy_atom_ang": 0.1, "binding_energy_eV": {"r²SCAN": 932.51, "RPBE": 932.5, "PBEsol": 932.51}, "shifts": [{"from": "the substrate's own line", "eV": {"r²SCAN": -0.3, "RPBE": -0.31, "PBEsol": -0.31}, "initial-state_part_in_r²SCAN_eV": -0.47, "final-state_part_in_r²SCAN_eV": 0.17}], "in_r²SCAN": {"bader_charge_without_and_with_the_hole_e": [0.13, 0.62], "correction_for_the_hole's_images_already_included_eV": 0.0}}, {"line": "Cu 2p3/2", "atom": "Cu4", "which_is": "surface Cu bonded to 8 Cu, and to Hf of the species", "atoms_like_it_with_itself": 1, "bond_lengths_ang": {"Cu": "2.36 to 2.51", "species Hf": [2.42]}, "height_over_the_clean_face's_outermost_heavy_atom_ang": -0.3, "binding_energy_eV": {"r²SCAN": 933.28, "RPBE": 933.27, "PBEsol": 933.26}, "shifts": [{"from": "the substrate's own line", "eV": {"r²SCAN": 0.48, "RPBE": 0.46, "PBEsol": 0.45}, "initial-state_part_in_r²SCAN_eV": 0.71, "final-state_part_in_r²SCAN_eV": -0.23}], "in_r²SCAN": {"bader_charge_without_and_with_the_hole_e": [-0.41, 0.04], "correction_for_the_hole's_images_already_included_eV": 0.0}}], "agreement_of_the_functionals": {"shifts_whose_sign_they_agree_on": 4, "shifts_whose_sign_they_disagree_on": 0, "their_mean_span": "0.12 eV, or 6% of the shifts' mean size"}, "clean_face's_top_atoms'_binding_energies_in_r²SCAN_eV": ["Cu bonded to 8 Cu, 0.0 Å deep: 932.43", "Cu bonded to 12 Cu, 1.7 Å deep: 932.76"], "structure": {"about": "In Å, with z along the outward normal. The atoms with lines are numbered, and the rest of the species and the slab's nearest atoms follow.", "cell_ang": [[10.07, 0.0, 0.0], [0.0, 10.07, 0.0], [0.0, 0.0, 18.0]], "atoms": ["Hf1 0.00 0.00 0.00", "Cl2 0.00 2.42 0.39", "Cu3 2.48 0.00 -2.03", "Cu4 0.00 0.00 -2.42", "Cl 0.00 -2.42 0.39", "Cl 2.42 0.00 0.39", "Cl -2.42 0.00 0.39", "Cu -1.30 -1.30 -3.91", "Cu -1.30 1.30 -3.91", "Cu 1.30 -1.30 -3.91", "Cu 1.30 1.30 -3.91", "Cu 0.00 2.48 -2.03", "Cu 0.00 -2.48 -2.03", "Cu -2.48 0.00 -2.03", "Cu 2.54 2.55 -2.15", "Cu 2.54 -2.54 -2.15", "Cu 5.03 0.00 -2.15", "Cu 3.77 -1.24 -3.87", "Cu 3.77 1.25 -3.87", "Cu 0.00 0.00 -5.68", "Cu 5.03 2.53 -2.16", "Cu 5.03 -2.52 -2.16"]}, "run_times": ["the ground state of a slab in VASP, in PBEsol and then RPBE and then r²SCAN (69 atoms): 2,544 s on 16 vCPUs (AMD EPYC).", "a core hole of a slab in VASP, in PBEsol and then RPBE and then r²SCAN, 4 runs (69 atoms): 2,032 to 3,124 s each on 16 vCPUs (AMD EPYC)."]}